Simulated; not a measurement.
{"formula": "Na2Ni(PO4)F", "space_group": "P2_1/c", "property": "Bader charges", "method": {"name": "r²SCAN+U (U = 2.4 eV on Ni), with Bader's analysis of the density", "program": "our DFT code", "known_error": "In our tests on over 100 crystals, our DFT code's and VASP's mean charges of an element differed by 0.01 e in the median, and by about 0.3 e at most, in perchlorates, where our DFT code's match a calculation with all the electrons."}, "notes": ["Sites are numbered by element in the order of the structure's list, and are given only where an element's atoms differ by 0.05 e or more.", "A Bader charge is not an oxidation state: in a salt it's usually smaller, and in an alloy it also counts how the atoms share the space.", "Our own script averages the atoms' charges, and gives any maximum of the density on a bond between two like atoms of a non-metal or metalloid to those atoms.", "The remaining notes are on the crystal's structure and ground state.", "In our tests on oxides of divalent Mn or Ni, the gap in r²SCAN with a U was mostly too narrow, by up to 1.8 eV.", "r²SCAN+U can choose the wrong magnetic order, or give one to a crystal that really has none."], "caution": "The crystal's structure or ground state is in some doubt; see the notes after the results.", "structure": {"cell": {"a": 13.445, "b": 5.18, "c": 13.702, "beta": 120.53}, "sites": [["Na", "4e", 0.0818, 0.2282, 0.4129], ["Na", "4e", 0.1709, 0.737, 0.0806], ["Na", "4e", 0.3294, 0.2378, 0.6606], ["Na", "4e", 0.418, 0.74, 0.5811], ["Ni", "4e", 0.1769, 0.7141, 0.352], ["Ni", "4e", 0.3228, 0.2218, 0.9252], ["P", "4e", 0.0881, 0.1996, 0.177], ["P", "4e", 0.4116, 0.7066, 0.8383], ["O", "4e", 0.0418, 0.7368, 0.879], ["O", "4e", 0.1071, 0.5952, 0.7006], ["O", "4e", 0.132, 0.2141, 0.5993], ["O", "4e", 0.1533, 0.1588, 0.7929], ["O", "4e", 0.3454, 0.6491, 0.3875], ["O", "4e", 0.3678, 0.7122, 0.2162], ["O", "4e", 0.3935, 0.0881, 0.3449], ["O", "4e", 0.4587, 0.2288, 0.0886], ["F", "4e", 0.2477, 0.0046, 1], ["F", "4e", 0.2526, 0.5055, 0.9717]], "relaxed_in": "r²SCAN+U (U = 2.4 eV on Ni)", "starting_structure": "a measured one from the Crystallography Open Database"}, "values": {"mean_charges_e": {"Na": 0.89, "Ni": 1.42, "P": 3.87, "O": -1.57, "F": -0.81}, "charges_of_unlike_sites_e": {"O1": -1.57, "O2": -1.56, "O3": -1.61, "O4": -1.53, "O5": -1.53, "O6": -1.61, "O7": -1.56, "O8": -1.57}, "mean_basin_volumes_Å3": {"Na": 8.2, "Ni": 9.1, "P": 2.8, "O": 15.6, "F": 11.8}}, "ground_state": {"method": "r²SCAN+U", "program": "our DFT code", "energy_above_hull_meV_per_atom": 0, "magnetic_order": "ferromagnetic", "kind_of_order_is_decided_in_this_method": false}, "notes_on_the_results": {"notes": ["The remaining notes are on the crystal's structure and ground state.", "The magnetic order is undecided, since the lowest states are too close to rank with confidence.", "The gap depends on the order: in r²SCAN+U and on the same k-points, another state, with opposed spins and no net moment, has a gap that is 0.09 eV wider."]}, "run_times": {"this_property": ["Our DFT code, r²SCAN+U single point with Bader charges (72 atoms, 63 k-points, spin-polarised): 3.7 min on 16 vCPUs (AMD EPYC)."]}}